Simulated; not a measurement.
{"formula": "Pd5AgAu12", "space_group": "C2/m", "property": "Mössbauer parameters", "of": {"nucleus": "197Au"}, "method": {"name": "r²SCAN", "program": "dft", "known_error": "Those of linear gold(I) were 11 to 38% too small, and those of square-planar gold(III) up to 1.9 mm/s off, most of all where the measured one is near zero."}, "notes": ["Spin–orbit coupling is left out, which can move the gradients at and beside Au. In our tests it moved some heavy elements' by next to nothing, and Bi's in Bi₂Se₃ by over half."], "caution": "Some of these results are doubtful; see the notes after them.", "values": {"sites": {"Au1": {"isomer_shift_mm_per_s": null, "quadrupole_splitting_mm_per_s": 0.43, "Vzz_1e21_V_per_m2": 4.03, "asymmetry": 0.03, "Vzz_axis": "at 31° to its shortest bond (to Ag)"}, "Au2": {"isomer_shift_mm_per_s": null, "quadrupole_splitting_mm_per_s": 0.22, "Vzz_1e21_V_per_m2": 1.97, "asymmetry": 0.47, "Vzz_axis": "along b (along its bonds to Ag and Au)"}, "Au3": {"isomer_shift_mm_per_s": null, "quadrupole_splitting_mm_per_s": 0.13}, "Au4": {"isomer_shift_mm_per_s": null, "quadrupole_splitting_mm_per_s": 0.35, "Vzz_1e21_V_per_m2": 3.14, "asymmetry": 0.56, "Vzz_axis": "at 50° to its shortest bond (to Pd)"}}}, "structure": {"cell": {"a": 14.862, "b": 8.616, "c": 4.953, "beta": 108.46}, "sites": [["Pd", "2a", 0, 0, 0], ["Pd", "4i", 0.1664, 0, 0.4975], ["Pd", "4i", 0.3334, 0, 0.9976], ["Ag", "2d", 0, 0.5, 0.5], ["Au", "4g", 0, 0.3333, 0], ["Au", "4h", 0, 0.1634, 0.5], ["Au", "8j", 0.1665, 0.1648, 0.9981], ["Au", "8j", 0.1674, 0.3347, 0.5006]], "relaxed_in": "r²SCAN", "starting_structure": "a calculated one from the Alexandria database"}, "ground_state": {"method": "r²SCAN", "program": "dft", "energy_above_hull_meV_per_atom": 5, "magnetic_order": "none"}, "notes_on_the_results": {"notes": ["The parameters are for atoms at rest. Velocities are for the γ ray of 77.3 keV. The splitting has the sign of eQVzz, for the ground level's tabulated quadrupole moment Q of +547 mb (Stone, IAEA, INDC(NDS)-0833, 2021). A site's number counts its element's sites in the structure's order.", "At Au1 the isomer shift comes out as −0.17 mm/s.", "At Au1, a coarser mesh of k-points changes the quadrupole splitting by 0.05 mm/s.", "At Au2 the isomer shift comes out as −0.19 mm/s.", "At Au2, a coarser mesh of k-points changes the quadrupole splitting by 0.05 mm/s.", "At Au3 the isomer shift comes out as −0.18 mm/s.", "At Au3, a coarser mesh of k-points changes the quadrupole splitting by 0.05 mm/s.", "So its gradient, in 10²¹ V/m², isn't given as a value: Vzz = +1.08 towards a neighbouring Au and η = 0.92.", "At Au4 the isomer shift comes out as −0.18 mm/s.", "At Au4, a coarser mesh of k-points changes the quadrupole splitting by 0.05 mm/s.", "By Löwdin's projections in the DFT code, Au1's d orbitals hold 9.77 electrons, and dxy + dx²−y² − (dxz + dyz)/2 − dz² is −0.01, with z along the axis of Vzz; Au2's d orbitals hold 9.76 electrons, and dxy + dx²−y² − (dxz + dyz)/2 − dz² is 0.00, with z along the axis of Vzz; Au4's d orbitals hold 9.76 electrons, and dxy + dx²−y² − (dxz + dyz)/2 − dz² is 0.00, with z along the axis of Vzz. These counts move charge from anions to cations, so they compare only between sites with like neighbours, and to about 0.03 electron. A positive imbalance makes Vzz more positive, but uneven p orbitals, which aren't counted, often outweigh it.", "The isomer shift is against a source in Pt, from the density at the nucleus by a straight line that is fitted to the measured shifts of 12 sites. It misses those by nearly a fifth of their range, so the shift isn't given as a value."]}, "run_times": {"this_property": ["r²SCAN single point with electric field gradients (18 atoms, 600 k-points): 2.3 min on 16 vCPUs (Intel Xeon).", "r²SCAN single point with electric field gradients on a coarser k-mesh as a check (18 atoms, 300 k-points): 49 s on 16 vCPUs (Intel Xeon).", "r²SCAN single point (18 atoms, 784 k-points): 8.7 min on 16 vCPUs (Intel Xeon).", "Together these used 3.2 vCPU-hours."]}}